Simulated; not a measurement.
{"what": "The passage of one C atom through monolayer h-BN with a four-atom hole (one N and its three neighbours).", "series": ["Non-metal atoms through monolayer h-BN with a four-atom hole (one N and its three neighbours) (the atom changes)", "C atoms through openings in monolayer h-BN (the opening changes)"], "method": "Plane-wave PAW DFT in VASP 6.6.1, with Gaussian smearing of 0.01 eV, and a correction of the energy for the cell's dipole. Structures, and every value that names no other method, are from r²SCAN+rVV10 on Γ alone, at its own lattice constant. Structures, paths and vibrations are on quicker settings (450 eV, coarser grids and softer datasets), and the values under energies are single points at 500 eV. At each minimum and top the next lower total moment was tried too. So was the next higher, if the free guest and the empty sheet have that much, if moments were opposed, or if the gap for turning a spin was under 1.2 eV. Where a low-lying state had two or more unpaired electrons on separate atoms, one start with those opposed was tried as well. The values of HSE06+D3(BJ), rev-vdW-DF2, RPBE+D3(0) are single points at those structures, from r²SCAN+rVV10's lowest spin state and any of another total within 0.4 eV, and not their own minima or saddles. D3 is added by the library dftd3, with no three-body term. The periodic cell is neutral, with one guest, and the sheet free-standing, with no substrate or field. Spin is collinear, with no spin–orbit coupling. Energies are static, with no zero-point or thermal terms, except where they say so.", "search": "The learned potential PET-MAD-S 1.6 proposed the structures: it dropped the atom on up to ten spots of each face (or of one, where they're alike) and put it at 16 random places in the sheet, all within 3.1 Å of the defect's middle. The minima and tops given here were then relaxed in r²SCAN+rVV10, with every atom free and the cell fixed, by our own optimiser. A hop's images were roughly relaxed across it, each with a spring to its proposed place, and its saddle was then converged with no spring. A saddle's order was tested only in the guest's own vibrations. The atom was also dropped into the widest channel in r²SCAN+rVV10 itself, and straight over the potential's best landing if that lay within the sheet and no other drop had reached it. The path is the lowest over all those hops, which may be joined through copies by symmetry. Hops that looked far lower than the highest weren't climbed. No path was tried on which the atom stays behind in place of one of the sheet's, or carries one away, so a lower route may exist.", "lab_check": "This kind missed its only measured barrier: r²SCAN+rVV10 gives 4.2 eV for H through flat graphene, four times the 1.0 eV that one lab infers for it (Sun et al., arXiv:1912.09220), perhaps of another process. H's binding to graphene is within 3% of a value inferred from its lifetime on graphite, and Si's bond in graphene's vacancy within 4% of its imaged length. Six of seven observed sites or moments are right. The exception is H on h-BN, which is seen on B in a thin film, and here rests unbonded. Nothing is checked for the chalcogenides, or for a barrier at a defect.", "known_errors": "The search can miss a lower path or minimum. Two random cases that were searched again, harder and from another seed, gave the same within 1 meV, which is too few to say how often. The cell's size is still untested for atoms. The other functionals are at the main one's lattice constant, so part of their spread is strain. In graphene and h-BN, RPBE gains about 0.8 eV for each Å by which the sheet's bonds lengthen in all, which can be most of a low barrier, and rev-vdW-DF2 a third of that. ", "definitions": "A minimum counts if the guest has pulled none of the sheet's atoms from its place and lies within 3.9 Å of the defect's axis, or else only where no other was found. A landing is the lowest such one that an atom dropped from that side relaxed into, which can lie within the sheet, or any lower one on the paths at over 0.5 Å from the middle on that side, if the way from there has the same top. A barrier is the path's top over that landing, so it leaves out the energy to get away again afterwards. The binding energy is the free atom's and the empty sheet's, less that of the deepest minimum that counts, which needn't lie on the path. A height is over the sheet's middle plane, as that lies about the atom. ", "empty_sheet": {"cell": "B33N35", "lattice_constant_A": 2.498, "faces_are_alike": true, "widest_straight_channel_radius_to_the_nuclei_A": 2.3, "buckling_A": 0.0, "cell_moment_muB": 0, "gap_between_the_cells_levels_at_Γ_eV": {"r²SCAN+rVV10": 2.36, "HSE06+D3(BJ)": 3.55}, "about": "It was relaxed from the lowest form that an earlier search, in our DFT code, had found from starts near the plain cut. One whose atoms have hopped to other sites could be lower.", "largest_move_as_the_opening_relaxed_A": 0.48}, "free_atom_moment_muB": {"r²SCAN+rVV10": 2.0, "HSE06+D3(BJ)": 2.0, "rev-vdW-DF2": 2.0, "RPBE+D3(0)": 2.0}, "outcome": "From above the atom relaxes as far as it does from below, so no barrier was found on the way in. What holds it back is the depth of its minimum. In r²SCAN+rVV10 the opening holds the atom 9.4 eV more tightly than the perfect sheet's face does, so getting away costs more than passing.", "energies": {"barrier_from_above_eV": {"r²SCAN+rVV10": 0.0}, "binding_energy_eV": {"r²SCAN+rVV10": 10.44, "HSE06+D3(BJ)": 10.27, "rev-vdW-DF2": 9.72, "RPBE+D3(0)": 9.28}, "deepest_minimum_over_an_adatom_on_the_perfect_sheet_eV": {"r²SCAN+rVV10": -9.38, "HSE06+D3(BJ)": -9.26, "rev-vdW-DF2": -8.58, "RPBE+D3(0)": -8.25}}, "agreement": {"binding_energy": "The 4 functionals span 1.16 eV (11% of r²SCAN+rVV10's value), and agree on the sign."}, "landing_from_above": {"height_A": 0.0, "nearest_neighbours_A": {"N": [1.31, 1.31]}, "moment_in_the_guest's_paw_sphere_muB": 0.49, "guest_bader_charge_e": 1.43, "largest_move_of_a_sheet_atom_A": 0.41, "sheet_bonds_opened": ["N–N from 1.76 to 2.38 Å"], "cell_moment_muB": {"r²SCAN+rVV10": 2.0, "HSE06+D3(BJ)": 0.0, "rev-vdW-DF2": 2.0, "RPBE+D3(0)": 2.0}, "largest_opposed_moments_in_the_atoms'_spheres_muB": {"HSE06+D3(BJ)": [0.54, -0.47]}, "gap_between_the_cells_levels_at_Γ_eV": {"r²SCAN+rVV10": 0.43, "HSE06+D3(BJ)": 0.91}}, "held_in_the_widest_channel": {"about": "In r²SCAN+rVV10 on the quicker settings, with the atom held at the height at which that is narrowest, and all else roughly relaxed on a spring. It needn't be a minimum or a saddle.", "over_the_free_atom_eV": -1.43}, "structures": {"about": "Cartesian positions in Å, from r²SCAN+rVV10, of the guest and then of 24 of the sheet's atoms about its way.", "cell": [[14.99, 0.0, 0.0], [-7.495, 12.982, 0.0], [0.0, 0.0, 14.0]], "empty": ["B -2.51 2.80 0.00", "N -1.39 1.83 0.00", "B 1.17 -3.57 0.00", "N 2.44 -4.28 0.00", "N 0.88 -2.12 0.00", "N 2.28 0.29 0.00", "B 0.00 2.40 0.00", "N 1.39 1.83 0.00", "B 3.66 -3.51 0.00", "B 2.08 -1.20 0.00", "N 3.52 -2.03 0.00", "B 3.68 0.77 0.00", "B 2.51 2.80 0.00", "N 3.78 2.18 0.00", "B -3.66 -3.51 0.00", "N -2.44 -4.28 0.00", "N -3.52 -2.03 0.00", "B -3.67 0.77 0.00", "N -2.28 0.29 0.00", "N -3.78 2.18 0.00", "B -1.17 -3.57 0.00", "N 0.00 -4.37 0.00", "B -2.08 -1.20 0.00", "N -0.88 -2.12 0.00"], "landing_from_above": ["C 0.00 -1.59 0.00", "B -2.51 2.85 -0.01", "N -1.31 2.13 -0.01", "B 1.25 -3.64 0.00", "N 2.49 -4.31 0.00", "N 1.19 -2.14 0.00", "N 2.49 0.07 0.00", "B 0.00 2.67 -0.01", "N 1.31 2.13 0.00", "B 3.74 -3.58 0.00", "B 2.46 -1.33 0.00", "N 3.71 -2.13 0.00", "B 3.73 0.75 0.01", "B 2.51 2.85 0.00", "N 3.78 2.18 0.01", "B -3.74 -3.58 0.00", "N -2.49 -4.31 0.00", "N -3.70 -2.13 0.00", "B -3.73 0.75 0.00", "N -2.49 0.07 0.00", "N -3.78 2.18 0.00", "B -1.25 -3.64 0.00", "N 0.00 -4.33 0.00", "B -2.46 -1.33 0.00", "N -1.19 -2.14 -0.01"]}, "run_times": ["r²SCAN+rVV10 relaxations of the perfect sheet's unit in VASP, at eight lattice constants (2 atoms): 412 s on 8 vCPUs (AMD EPYC).", "r²SCAN+rVV10 relaxation in VASP, with any trials of other spin states, 6 runs (68 to 69 atoms): 236 to 18,978 s each on 16 vCPUs (AMD EPYC, Intel Xeon).", "a search for resting places and paths, by the learned potential PET-MAD-S 1.6 (69 atoms): 105 s on 8 vCPUs (Intel Xeon).", "r²SCAN+rVV10 relaxation of one image across its path, in VASP (69 atoms): 3,879 s on 16 vCPUs (Intel Xeon).", "single points in VASP, with any trials of other spin states, by r²SCAN+rVV10, rev-vdW-DF2, RPBE+D3(0), 2 runs (68 to 69 atoms): 485 to 6,550 s each on 16 vCPUs (AMD EPYC).", "single points in VASP, with any trials of other spin states, by r²SCAN+rVV10, HSE06+D3(BJ), 2 runs (68 to 69 atoms): 262 to 7,150 s each on 32 vCPUs (Intel Xeon).", "single points in VASP, with any trials of other spin states, by r²SCAN+rVV10, rev-vdW-DF2, RPBE+D3(0) (1 atoms): 445 s on 8 vCPUs (AMD EPYC).", "single points in VASP, with any trials of other spin states, by r²SCAN+rVV10, HSE06+D3(BJ) (1 atoms): 322 s on 8 vCPUs (AMD EPYC).", "single points in VASP, with any trials of other spin states, by r²SCAN+rVV10 (1 atoms): 150 s on 8 vCPUs (AMD EPYC)."]}